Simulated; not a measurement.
{"property": "capture of carriers at a defect's level", "host": "α-quartz SiO₂", "formula": "SiO2", "space_group": "P3_221", "defect": "Ga on a site of Si next to Hf on a site of Si", "symbol": "Ga_Si–Hf_Si", "level": "(0/-1)", "method": "Every value is calculated by DFT, and not measured, in our plane-wave PAW DFT code. Each is under its method's name: the screened hybrid HSE06; DD-r²SCAN, which is r²SCAN with a share of 1/ε∞ = 0.417 of unscreened exact exchange; the middle-range hybrid HISS; or plain r²SCAN, whose gap is too narrow. The cell has 144 sites, on r²SCAN's lattice, with one mean-value k-point and smooth cutoffs centred on 510 eV (HSE06 and HISS) and 540 eV (DD-r²SCAN and r²SCAN). Each charge's start came from a search of many sites, shapes and spins in r²SCAN and HSE06, on an earlier build. HSE06 relaxed those starts. To find two states that a downhill path joins, one charge's structure is then given the other charge and relaxed. Each method relaxed both states at those spins, and followed each along the line through the minima, with closed shells kept unpolarised. Lower electronic states were searched for at both minima's structures, and not at the other points. The points take a looser SCF tolerance than the default, which moved a test's energy by under 0.2 meV. Where the carrier leaves its orbital on the defect, the difference of the two curves is extended as a straight line. Levels have Kumagai and Oba's correction (Phys. Rev. B 89, 195205), and count from that method's own band edges. The ions beyond the cell are added, as a second vibration that a point charge displaces, to the relaxation energies, Huang–Rhys factors, light, barriers and cross-sections. Cross-sections follow Alkauskas, Yan and Van de Walle (Phys. Rev. B 90, 075202), on each method's anharmonic curves. All take HSE06's electron–phonon coupling with the bands within 26 meV of the edge, uncorrected for the cell's charge, and a point charge's Sommerfeld factor at HSE06's harmonic mean mass. That analysis is by our own code. There is no spin–orbit coupling, dispersion term, vibrational entropy or narrowing of the gap by vibrations.", "lab_check": {"result": "This kind missed most of the marks that were set before it was compared with measurements. Only its levels passed. The figures are HSE06's, mostly for Si, Ge and GaN, and no gate oxide or silicon nitride was checked.", "levels": "Passed in HSE06 and DD-r²SCAN, and missed in the other two. 55 of 57 were found, and missed by 0.13 eV on average (10% of the gap), and by up to 0.67. DD-r²SCAN's missed by 0.13, HISS's by 0.18 and r²SCAN's by 0.28. Differences within a host missed by 0.14 eV, which is 90% of their mean size, though those over 0.2 eV had the right sign in 93% of pairs. The only three in oxides (Ga₂O₃ and ZnO) were all about 0.4 eV too shallow (34 to 71% of their depth). HSE06's gaps of GaN and AlN are 8% too narrow, and the other hybrids' 5 to 16% too wide. Oxides' gaps may be further off.", "relaxation_energies": "Missed. 20 were too large by 0.17 eV on average (53% of the measured mean), as an offset and not a factor, and the other hybrids' were larger still. In GaN about 0.07 eV of that comes from how the measured ones are defined. Changes within a host were good to 28%, and those over 0.1 eV had the right sign in 96% of pairs. Ten phonon energies were 37% too low, largely as they leave out the ions beyond the cell.", "light": "Missed. All 16 energies were too low, by 0.45 eV on average (17%; DD-r²SCAN's missed by 12% and HISS's by 11%) and by up to 1.3 in ZnO, though changes over 0.2 eV within a host all had the right sign. Ten widths in GaN were within 11% on average, but their order was unreliable.", "cross_sections": "Missed badly. 30 of 44 got a value. The 16 that release under three times their relaxation energy were off by a median factor of 10, and by up to 10⁵. The other 14 were off by a median factor of about 6,000, and by up to 10¹⁰ or more, nearly all too low, as were all 7 at attractive centres.", "barriers": "Missed. The cross-sections' own had a value for only 11, which missed by 0.02 eV on average, or as much as their size. Of the 16 classical barriers on the curves, 8 were under 0.1 eV, and the rest were 0.12 to 2.3 eV. So a high barrier or a small cross-section here doesn't show that the real capture is slow."}, "known_error": "A random sample, of 69 levels of 25 defects, was repeated in HSE06 in a cell about twice as large, at one k-point. In gaps over 2 eV the levels moved by 0.3% of the gap on average, the relaxation energies by 1.5% of their mean and the barriers by 5% of theirs. In narrower gaps those were 1.3%, 7% and 27%, the last mostly in a few cases. Cross-sections typically moved under twofold, but at worst by over 10⁵ (in Ge). By the later, fuller set of those repeats, about one in nine distances between the minima, and one in seven Huang–Rhys factors, moved by 10% or more. Searching 26 crossings in all coordinates changed their barriers by about 20% of their mean, and lowered 5 by over 0.1 eV. In a small cell, VASP's HSE06 repeated 172 sums of the two relaxation energies to 0.3% of their mean in the wider gaps, and to 0.5% in the narrower. In one more it ended in another electronic state, and was 55% higher. A barrier that rests on an extended curve is rough. Searching 61 defects again, with three times the random moves, found a lower state at 7 of their 183 stable charges (4%).", "definitions": "Q is the mass-weighted distance along the straight line from the higher charge's minimum (x = 0) to the lower's (x = 1). A charge's relaxation energy is its energy at the other's structure above its own minimum. Its phonon energy is from the cell's curvature along Q about that minimum, and its Huang–Rhys factor counts the phonons in its relaxation. A barrier on the curves is the least classical energy at which the two states meet, with the carrier at its band's edge. Tunnelling or a crossing off the line can make a real activation energy far lower, and a repulsive centre's field adds to it. Marcus's is (released − λ)²/4λ, for the mean relaxation energy λ, where the two are within twofold. A capture is inverted if it releases more than the final charge's relaxation energy. Light's energies are vertical ones, between the level and that band's edge. They're given where they lie in the gap and both charges keep the carrier on the defect, and don't show that it glows. A width is at half height, for a Gaussian. It takes one vibration along the line for all those in the cell, and so is narrower than they would give wherever soft and stiff ones both take part. A cross-section is for direct capture by many phonons alone, into one final structure, and is the coefficient over √(3kT/m), with the density-of-states mass. It leaves out capture through excited or hydrogen-like states, other vibrations, Auger capture and light, so a real one can be far larger. The carrier is taken to be in its band, though many oxides trap holes by themselves. A host's atom between the sites, with an empty site beside it, has sometimes just swung aside by about 1 Å, with its bonds whole. A small v is a vacancy.", "notes_with_values_in_HSE06_unless_they_name_another_method": ["Some of these results are doubtful; see the notes after them."], "band_gap_eV": {"HSE06": 7.82, "DD-r²SCAN": 10.58, "HISS": 8.97, "r²SCAN": 6.61}, "level_above_valence_band_eV": {"HSE06": 1.48, "DD-r²SCAN": 3.4, "HISS": 2.24, "r²SCAN": 0.62}, "distance_between_the_minima_u½Å": {"HSE06": 16.84, "DD-r²SCAN": 16.98, "HISS": 16.82, "r²SCAN": 16.66}, "longest_move_of_an_atom_Å": {"HSE06": 1.15, "DD-r²SCAN": 1.15, "HISS": 1.14, "r²SCAN": 1.13}, "part_of_each_relaxation_energy_from_ions_beyond_the_cell_eV": 0.33, "states": [{"charge": 0, "net_spin_μB": 1, "structure_in_HSE06": "One Ga lies on a 4-fold site of Si, with 4 O at 1.74 to 1.90 Å. One Hf lies between the sites, with 5 O at 1.89 to 2.30 Å. A 4-fold site of Si is empty, 4.48 Å from the Ga and 1.46 Å from the Hf. Those two atoms are 3.07 Å apart.", "relaxation_is_a_rough_one_from_an_extended_curve_in": "r²SCAN", "relaxation_energy_eV": {"HSE06": 1.06, "DD-r²SCAN": 1.86, "HISS": 1.7, "r²SCAN": 0.8}, "phonon_energy_meV": {"HSE06": 23, "DD-r²SCAN": 24, "HISS": 23, "r²SCAN": 22}, "Huang_Rhys_factor": {"HSE06": 35.0, "DD-r²SCAN": 68.0, "HISS": 61.0, "r²SCAN": 24.0}}, {"charge": -1, "net_spin_μB": 0, "structure_in_HSE06": "One Ga lies on a 4-fold site of Si, with 4 O at 1.80 to 1.83 Å. One Hf lies on a 4-fold site of Si, with 4 O at 1.91 to 1.94 Å. Those two atoms are 4.01 Å apart.", "relaxation_energy_eV": {"HSE06": 3.15, "DD-r²SCAN": 3.26, "HISS": 3.23, "r²SCAN": 3.03}, "phonon_energy_meV": {"HSE06": 27, "DD-r²SCAN": 27, "HISS": 27, "r²SCAN": 26}, "Huang_Rhys_factor": {"HSE06": 110.0, "DD-r²SCAN": 110.0, "HISS": 110.0, "r²SCAN": 100.0}}], "electron_capture": {"reaction": "Ga_Si–Hf_Si(0) + e⁻ → Ga_Si–Hf_Si(-1)", "centre": "neutral", "energy_released_eV": {"HSE06": 6.34, "DD-r²SCAN": 7.18, "HISS": 6.73, "r²SCAN": 5.99}, "barrier_on_the_curves_eV": {"HSE06": "over 2.5", "DD-r²SCAN": "over 2.5", "HISS": "over 2.5", "r²SCAN": "over 2.5"}, "Marcus's_barrier_eV": {"DD-r²SCAN": 2.08, "HISS": 1.85}, "emitted_light_eV": {"HSE06": 3.19, "DD-r²SCAN": 3.92, "HISS": 3.51, "r²SCAN": 2.96}, "its_width_at_0_K_eV": {"HSE06": 0.5, "DD-r²SCAN": 0.5, "HISS": 0.5, "r²SCAN": 0.5}, "absorbed_light_that_frees_the_carrier_eV": {"HSE06": 7.4, "DD-r²SCAN": 9.04, "HISS": 8.43}, "doubts_on_the_cross_section": "The coupling along the line is very weak, as it is where symmetry forbids it, so other vibrations, or a band just past the edge, may carry the capture.", "direct_multiphonon_cross_section_at_300_K_cm²": {"HSE06": "under 1e-24", "DD-r²SCAN": "under 1e-24", "HISS": "under 1e-24", "r²SCAN": "under 1e-24"}, "in_HSE06": {"coupling_eV_per_u½Å": 0.0021, "coupling_taken_at": "Ga_Si–Hf_Si(0)", "Sommerfeld_factor_at_300_K": 1.0}}, "hole_capture": {"reaction": "Ga_Si–Hf_Si(-1) + h⁺ → Ga_Si–Hf_Si(0)", "centre": "attractive", "energy_released_eV": {"HSE06": 1.48, "DD-r²SCAN": 3.4, "HISS": 2.24, "r²SCAN": 0.62}, "barrier_rests_on_an_extended_curve_in": "HSE06, DD-r²SCAN, HISS and r²SCAN", "barrier_on_the_curves_eV": {"HSE06": 0.09, "HISS": 0.03, "r²SCAN": 0.02}, "Marcus's_barrier_eV": {"DD-r²SCAN": 0.07, "HISS": 0.01}, "emitted_light_eV": {"HSE06": 0.42, "DD-r²SCAN": 1.54, "HISS": 0.54}, "absorbed_light_that_frees_the_carrier_eV": {"HSE06": 4.64, "DD-r²SCAN": 6.66, "HISS": 5.47, "r²SCAN": 3.64}, "doubts_on_the_cross_section": "A value over 1.0e-14 cm² passes what s-wave scattering allows at 300 K, so it only shows that the capture is very fast.", "direct_multiphonon_cross_section_at_300_K_cm²": {"HSE06": 1.6e-12, "DD-r²SCAN": 5.9e-13, "HISS": 5.9e-12, "r²SCAN": 1.4e-11}, "its_range_among_the_hybrids_in_decades": 1.0, "in_HSE06": {"coupling_eV_per_u½Å": 0.011, "coupling_taken_at": "Ga_Si–Hf_Si(0)", "Sommerfeld_factor_at_300_K": 63.0, "coefficient_at_300_K_cm³_per_s": 8.9e-06, "cross_section_cm²": {"150 K": 2.2e-12, "450 K": 1.4e-12}, "its_activation_energy_near_300_K_eV": -0.01}}, "agreement_between_methods": {"the_level_lies": {"in the gap's lower half": "HSE06, DD-r²SCAN, HISS and r²SCAN"}, "the_lower_barrier_on_the_curves_is": {"the hole's": "HSE06, DD-r²SCAN, HISS and r²SCAN"}, "the_electron's_capture_is": {"inverted": "HSE06, DD-r²SCAN, HISS and r²SCAN"}, "the_hole's_capture_is": {"inverted": "HSE06, DD-r²SCAN and HISS", "not inverted": "r²SCAN"}, "range_of_λ_among_the_hybrids_as_percent_of_its_mean": 19}, "atoms_in_HSE06": {"orbital_that_takes_the_carrier": "By Löwdin's projections at x = 0.5 and one k-point, which can make like atoms differ, it has 82% on O1 (mostly p) and 6% on O9 (mostly p), and 1% on the half of the atoms that is furthest from the defect.", "bonds_and_near_distances_that_change_most_Å_from_0_to_-1": ["O5–Hf1 2.301 → 3.921", "O1–Hf1 3.076 → 1.938", "O7–Hf1 2.130 → 3.036", "O5–Ga1 1.875 → 1.800", "O3–Ga1 1.741 → 1.808", "O7–Ga1 1.897 → 1.834"], "columns": "atom | place at x = 0, in Å from the defect's middle | move to x = 1, in Å | moments at x = 0 and 1, in μB | Bader charges likewise", "nearest_atoms": ["Ga1 | -1.95 1.30 -0.92 | 0.10 -0.17 -0.02 | 0.00 0.00 | 2.04 2.06", "Hf1 | 0.39 -0.43 0.07 | 0.91 -0.32 0.62 | 0.00 0.00 | 2.76 2.74", "O1 | 2.50 -1.46 2.07 | -0.07 -0.04 0.01 | 0.87 0.00 | -0.86 -1.51", "O2 | 2.22 -0.12 -0.55 | 0.37 -0.06 -0.07 | 0.01 0.00 | -1.50 -1.51", "O3 | -2.92 1.59 -2.34 | 0.03 0.11 0.03 | 0.00 0.00 | -1.51 -1.54", "O4 | -1.95 2.37 0.48 | 0.00 -0.06 -0.06 | 0.00 0.00 | -1.51 -1.54", "O5 | -1.90 -0.39 -0.10 | -0.55 -0.09 -0.29 | 0.00 0.00 | -1.54 -1.54", "O6 | 0.33 0.48 1.73 | -0.07 0.13 -0.17 | 0.00 0.00 | -1.48 -1.51", "O7 | -0.17 0.93 -1.47 | 0.06 -0.06 0.01 | 0.00 0.00 | -1.53 -1.55", "O8 | 0.39 -2.35 0.18 | -0.16 0.14 -0.10 | 0.00 0.00 | -1.50 -1.50", "O9 | 2.02 -3.32 3.82 | -0.06 -0.12 -0.03 | 0.04 0.00 | -1.66 -1.68", "O10 | -4.09 -1.90 0.04 | -0.31 -0.17 0.19 | 0.00 0.00 | -1.68 -1.68"]}, "curves_in_HSE06": {"columns": "x | Q in u½Å | the cell's energy in eV above its own minimum, of Ga_Si–Hf_Si(0) | of Ga_Si–Hf_Si(-1). Brackets mark a point that the curve leaves out, as one charge's electrons are changing their state there or before it, and a dash one that wasn't obtained.", "points": ["-0.32 | -5.35 | 2.644 | 6.357", "-0.25 | -4.15 | 1.436 | 4.968", "-0.17 | -2.89 | 0.631 | 3.964", "-0.10 | -1.73 | 0.205 | 3.343", "0.00 | 0.00 | 0.000 | 2.821", "0.10 | 1.68 | 0.145 | 2.624", "0.20 | 3.37 | 0.487 | 2.587", "0.30 | 5.05 | 0.895 | 2.580", "0.40 | 6.73 | 1.255 | 2.493", "0.50 | 8.42 | 1.483 | 2.249", "0.60 | 10.10 | 1.552 | 1.827", "0.70 | 11.79 | 1.485 | 1.271", "0.80 | 13.47 | (1.268) | 0.682", "0.90 | 15.15 | (0.954) | 0.201", "1.00 | 16.84 | (0.731) | 0.000", "1.09 | 18.30 | (0.893) | 0.201", "1.15 | 19.32 | (1.291) | 0.628", "1.21 | 20.41 | (2.060) | 1.432", "1.28 | 21.49 | (3.223) | 2.638"]}, "host_crystal": {"primitive_cell_Å": ["4.9192 0.0000 0.0000", "-2.4596 4.2602 0.0000", "0.0000 0.0000 5.4160"], "supercell_matrix": [[-2, 1, 0], [-2, -3, 0], [2, 1, 2]], "nearest_image_Å": 13, "means_over_directions_in_r²SCAN": {"optical_permittivity": 2.4, "static_permittivity": 4.5, "mean_longitudinal_optical_phonon_meV": 124}, "masses_of_one_band_and_valley_in_HSE06": {"electron": {"density_of_states": 0.49, "harmonic_mean": 0.49}, "hole": {"density_of_states": 4.2, "harmonic_mean": 3.0}}}, "notes_on_the_results": {"notes_with_values_in_HSE06_unless_they_name_another_method": ["In Ga_Si–Hf_Si(0), Hf has left its site.", "In Ga_Si–Hf_Si(-1) the parts have moved apart.", "In HSE06, DD-r²SCAN and HISS the carrier changes its orbital on the defect between the minima. The curves keep to one orbital, so barriers beyond that change are less sure.", "In HSE06 and r²SCAN a curve has a hump between the minima, so the straight line is a poor path, and its barriers, phonon energies and cross-sections may be far off.", "In DD-r²SCAN and HISS an atom moves by over 0.6 Å, so one straight vibration describes the change only roughly.", "A level that involves a strongly relaxed state can depend on the cell. "]}, "run_times": ["HSE06 relaxation and search for lower electronic states in our DFT code, 3 runs (144 atoms): 20 to 29 s each on one H100.", "HSE06 in our DFT code: both charges' relaxations, the points of both curves, and the searches for lower electronic states (144 atoms): 228 s on one H100.", "HSE06 relaxation of the perfect supercell, and band edges in the primitive cell, in our DFT code (144 atoms): 15 s on one H200.", "HSE06 electron–phonon couplings with the band edges in our DFT code (144 atoms): 94 s on one H100.", "DD-r²SCAN in our DFT code: both charges' relaxations, the points of both curves, and the searches for lower electronic states (144 atoms): 363 s on one H100.", "DD-r²SCAN relaxation of the perfect supercell, and band edges in the primitive cell, in our DFT code (144 atoms): 14 s on one H200.", "HISS in our DFT code: both charges' relaxations, the points of both curves, and the searches for lower electronic states (144 atoms): 298 s on one H100.", "HISS relaxation of the perfect supercell, and band edges in the primitive cell, in our DFT code (144 atoms): 24 s on one H200.", "r²SCAN in our DFT code: both charges' relaxations, the points of both curves, and the searches for lower electronic states (144 atoms): 924 s on 32 vCPUs (AMD EPYC 9755).", "r²SCAN relaxation of the perfect supercell, and band edges in the primitive cell, in our DFT code (144 atoms): 10 s on 32 vCPUs (AMD EPYC)."]}